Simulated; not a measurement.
{"formula": "NdAlH6", "space_group": "R-3m", "property": "large polarons", "method": {"name": "r²SCAN, by Fröhlich's model and Feynman's solution of it, from the band masses, the Born charges and the vibrations at Γ", "program": "our DFT code", "known_error": "In our tests on six simple semiconductors and halides, the electrons' coupling lay within 20% of the value that follows from measurements in five (listed by Devreese, arXiv:cond-mat/0004497) and was half of it in CuCl (whose measured phonon we took from memory), and holes, edges of d or f bands and compounds of Pb, Bi or Po weren't tested; none of those tests used our PAW files with 4f in the core."}, "notes": ["With 4f held in the core, the band edges are those of the other electrons, and the real crystal may have a 4f level between them.", "Masses are in electron masses, at the polar phonons' energy from each band edge, and α is the Fröhlich coupling. The model leaves out short-range forces, which can trap a carrier whatever its α.", "Here k is in the reciprocal vectors of the cell that is given.", "The remaining notes are on the crystal's structure and ground state.", "Nd is calculated as trivalent, with its 4f electrons held in the core, so their moment and levels are left out. Its PAW file is pslibrary's, regenerated with an added f projector that was set by agreement with VASP.", "The gap in r²SCAN is usually too narrow, but the 4f levels that are left out, above all Pr's and Tb's, can really lie inside a wide gap, and make the real one narrower still."], "caution": "Some of these results are doubtful; see the notes after them.", "structure": {"cell": {"a": 6.426, "c": 6.185}, "sites": [["Nd", "3a", 0, 0, 0], ["Al", "3b", 0, 0, 0.5], ["H", "18h", 0.1192, 0.8808, 0.6762]], "relaxed_in": "r²SCAN", "starting_structure": "a calculated one from the Materials Project"}, "values": {"electron_frohlich_coupling": null, "electron_polaron_binding_meV": null, "electron_polaron_mass_m_e": null, "hole_frohlich_coupling": null, "hole_polaron_binding_meV": null, "hole_polaron_mass_m_e": null, "mean_longitudinal_polar_phonon_meV": null}, "ground_state": {"method": "r²SCAN", "program": "our DFT code", "energy_above_hull_meV_per_atom": 0, "magnetic_order_without_4f_moments": "none"}, "notes_on_the_results": {"notes": ["A vibration at Γ is imaginary, at 143i cm⁻¹, so the crystal would distort. That vibration's kinetic energy is 100% H.", "ε∞ is 5.96. What follows is for the undistorted crystal, and leaves out any vibration that stays imaginary with the long wave's own field. By the others, 1/ε∞ − 1/ε₀, as a mean over directions, is 0.121. The longitudinal polar modes that screen most lie between 28 and 197 meV. One mean stands for them only roughly. Of all this, only ε∞ counts as a value.", "Electrons, at Γ: the conductivity mass is 0.31, and α uses ⟨√m⟩² = 0.34. Summed over the polar modes, α is 0.82, and with a mean phonon of 112 meV the length √(ħ/2mω) is 10.0 Å. The polaron is bound by 92.9 meV, and its mass is 0.37. With the band's anisotropy, the coupling is taken to add to the polaron's mass as α = 0.93 would in a round band. By direction and band, the masses run from about 0.23 to 0.88 or more, so one mass stands for them only roughly. Another valley at the zone-boundary point k = (0.5, 0.5, 0), 0.12 eV further from the gap, is left out. None of these numbers for the electrons counts as a value, since the crystal would distort.", "Holes, at the zone-boundary point k = (0.5, 0, 0.5): the conductivity mass is 0.87, and α uses ⟨√m⟩² = 1.0. Summed over the polar modes, α is 1.44, and with a mean phonon of 110 meV the length √(ħ/2mω) is 5.8 Å. That is only a few atomic spacings, so the model's values are rough. The polaron is bound by 162 meV, and its mass is 1.2. With the band's anisotropy, the coupling is taken to add to the polaron's mass as α = 1.78 would in a round band. By direction and band, the masses run from about 0.40 to 2.1 or more, so one mass stands for them only roughly. None of these numbers for the holes counts as a value, since the crystal would distort."]}, "run_times": {"this_property": ["Our DFT code, r²SCAN DFPT Γ-point phonons, permittivity and Born charges with their ground state (8 atoms, 128 k-points, 128-point k-mesh for the field's response in a reduced basis, 768-point k-mesh for the sum of the electric susceptibility): 56 s on 4 vCPUs (AMD EPYC).", "Our DFT code, r²SCAN single point with band energies, 5 runs (8 atoms, 128 k-points): from 5 s (bands at 6 k-points) to 6 s (bands at 98 k-points) on 4 vCPUs (AMD EPYC), summing to 27 s.", "Together these used 5.5 vCPU-minutes."]}}